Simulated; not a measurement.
{"title": "Diffusion of V through Ru₂Al₃, by Al vacancies", "series": ["Guests in Ru₂Al₃, on the Al site", "V in intermetallic compounds, on a host atom's site"], "method": "Plane-wave PAW DFT in our DFT code, in a neutral periodic cell of the ideal crystal, of fixed size, at 0 K, with no zero-point energy or spin–orbit coupling. The learned potential PET-MAD-S 1.6 proposed starting structures, and gives none of the values. r²SCAN relaxed them with quicker settings: a 2×2×2 k-mesh, a smearing of 0.2 eV, coarser grids, larger cores for a host's late metals, and plane waves that fade out around 390 eV. r²SCAN's energies are single points at those structures, on a 5×5×5 mesh (interpolated from a coarser one) with that cutoff at 450 eV and a search for lower electronic and magnetic states, and are extrapolated from a smearing of 0.1 eV to none. PBEsol, RPBE and optB86b-vdW gave single points on the coarse mesh, with spin only where r²SCAN has moments and with those structures stretched to each one's own lattice, and take r²SCAN's correction for the mesh.", "search": "The potential found 24 forms and tried 89 paths between them. r²SCAN then made 26 relaxations, screened the saddles that could matter by single points, and made 4 climbing-image elastic bands, from bent starts. No saddle's vibrations were calculated. The search allows one vacancy, within 5.0 Å of the guest, and at most one host atom on a wrong site, so it leaves out clusters of vacancies. This is diffusion through the perfect lattice, while in a real film grain boundaries are often much faster.", "definitions": "The migration barrier is the highest saddle of the lowest path found on which the guest can travel without end, over the defect's lowest form. The pair has to travel as a whole, so the vacancy must also get round the guest, or leave it and come back. A binding energy is positive where the two attract. The activation energies are the highest saddle over the lone guest on its site, with and without the cost of making the vacancy, and hold at low temperature while few guests are paired. But where a vacancy costs less than the binding energy, most guests on these sites are paired in equilibrium, so the one with equilibrium vacancies counts from the pair, and equals the migration barrier. Clusters aren't allowed for. A guest that prefers another sort of site has to pay that difference too. A removed host atom goes to a reservoir at either of two limits. Each is where the host meets that pure element (hexagonal close-packed Ru; face-centred cubic Al) or, if that comes first, where the other element's vacancies cost nothing. Each method has its own limits, which are named as in r²SCAN. These are outer bounds, which ignore antisites, the host's other compounds and any that the guest would form. A relaxation volume is by how much the defect would swell the crystal at a fixed shape (which the bulk modulus also assumes), and directions are on the conventional cell's three axes.", "known_errors": "Against measurements, the main method's activation energies with equilibrium vacancies, taken at a pure element's chemical potential or midway between the two and not at these records' narrower limits, were 51% off on average (2.25 eV, and at worst 101% too high, for Mo in MoSi₂) for 10 cases in TiC, ZrC, NbC, NiAl, MoSi₂, TiSi₂, CoSi₂ and TiN, and 9 were too high. That misses our mark for the values. The other functionals erred alike. The cell's size and the search's limits explain a part. The rest, which wasn't tested, is probably that real samples are off stoichiometry, and diffuse by clusters of defects or along boundaries. So diffusion in a real film may be many decades faster. The barrier wasn't checked apart from the other terms. In tests, a final mesh 1.6 times as dense moved 9 barriers by 0.01 eV on average (0.4% of their size, and 0.03 eV at most), and 21 vacancies' formation energies by 0.03 eV on average (1.4% of their size, and 0.13 eV at most). Cells of twice the size moved 14 barriers by 0.09 eV on average (3.0% of their size, and 0.39 eV at most), and 12 vacancies' formation energies by 0.07 eV on average (2.3% of their size, and 0.29 eV at most). VASP in our DFT code's place moved 7 barriers by 0.01 eV on average (0.3% of their size, and 0.02 eV at most), and 4 vacancies' formation energies by 0.01 eV on average (0.3% of their size, and 0.02 eV at most). The search can miss a lower path or form. Of 53 routes that a test searched again, twice as hard and with other potentials, 4 ended with a saddle or a resting form over 0.1 eV lower, and 2 with one that much higher, by up to 23% of the barrier. Binding energies are less sure in proportion. The denser mesh moved 7 of them by 0.03 eV on average (9% of their size, and 0.06 eV at most), and the larger cells moved 10 by 0.04 eV (10%, and 0.14 eV at most).", "host": {"name": "Ru₂Al₃", "structure": "Os₂Al₃ type", "space_group": "I4/mmm (139)", "r²SCAN lattice constants, Å": [3.077, 3.077, 14.287], "r²SCAN bulk modulus, GPa": 194, "supercell": "125 sites, at least 13.01 Å from their images", "formation energy, eV per atom": {"r²SCAN": -0.77, "PBEsol": -0.67, "RPBE": -0.67, "optB86b-vdW": -0.67}, "r²SCAN mean Bader charges, e": {"Ru": -2.96, "Al": 1.98}, "r²SCAN chemical potentials, in eV from the pure elements'": {"Ru-rich": {"Ru": 0.0, "Al": -1.28}, "Al-rich": {"Ru": -1.91, "Al": 0.0}}}, "values": {"migration barrier, eV": {"r²SCAN": 1.18, "PBEsol": 1.15, "RPBE": 1.07, "optB86b-vdW": 1.11}, "vacancy's formation energy, eV": {"against pure Al": {"r²SCAN": 3.28, "PBEsol": 3.15, "RPBE": 2.89, "optB86b-vdW": 2.98}, "Ru-rich": {"r²SCAN": 2.0, "PBEsol": 2.03, "RPBE": 1.77, "optB86b-vdW": 1.87}, "Al-rich": {"r²SCAN": 3.28, "PBEsol": 3.15, "RPBE": 2.89, "optB86b-vdW": 2.98}}, "activation energy with equilibrium vacancies, eV": {"Ru-rich": {"r²SCAN": 3.04, "PBEsol": 2.92, "RPBE": 2.59, "optB86b-vdW": 2.74}, "Al-rich": {"r²SCAN": 4.32, "PBEsol": 4.04, "RPBE": 3.71, "optB86b-vdW": 3.85}}, "binding energy of the lowest pair, eV": {"r²SCAN": 0.14, "PBEsol": 0.26, "RPBE": 0.25, "optB86b-vdW": 0.24}, "activation energy at a fixed concentration of vacancies, eV": {"r²SCAN": 1.04, "PBEsol": 0.89, "RPBE": 0.82, "optB86b-vdW": 0.87}, "the path's highest hop that moves the guest": {"in which": "the guest moves 2.43 Å", "its top over the lowest pair, eV": {"r²SCAN": 1.18, "PBEsol": 1.15, "RPBE": 1.07, "optB86b-vdW": 1.11}}, "directions": "That barrier is for travel within the (0 0 1) plane or any equivalent. A vacancy that goes further than 5.0 Å from the guest wasn't tried, and might open more directions at that barrier.", "migration barrier in all three dimensions (an upper bound), eV": {"r²SCAN": 3.75, "PBEsol": 3.69, "RPBE": 3.36, "optB86b-vdW": 3.5}, "agreement": "r²SCAN, PBEsol, RPBE and optB86b-vdW put the migration barrier from 1.07 to 1.18 eV, a spread of 9% of r²SCAN's value."}, "rates": {"about": "Each is log₁₀ of a rate in s⁻¹, as ν exp(−E/kT) with that functional's energy. ν is 4.2 THz, the frequency in a sine-shaped well of the limiting hop's r²SCAN height, length and mass. That leaves out the entropy and the number of equivalent hops, which can add two or more decades, and an error of 0.1 eV is 0.75 decades at 400 °C.", "one pair's passages over the highest saddle": {"100 °C": {"r²SCAN": -3.4, "PBEsol": -3.0, "RPBE": -1.9, "optB86b-vdW": -2.4}, "400 °C": {"r²SCAN": 3.8, "PBEsol": 4.0, "RPBE": 4.6, "optB86b-vdW": 4.3}, "800 °C": {"r²SCAN": 7.1, "PBEsol": 7.2, "RPBE": 7.6, "optB86b-vdW": 7.4}}}, "the lowest form, in r²SCAN": {"form": "The guest is on a site of Al, 0.08 Å from its centre. Empty site: Al (3.0 Å from the guest).", "guest's nearest atoms' distances, Å": {"Ru": [2.38, 2.38, 2.47, 2.47, 2.87], "Al": [2.71, 2.71, 2.76, 2.77, 2.77, 3.06, 3.06]}, "guest's Bader charge, e": 0.99, "guest's Bader volume, Å³": 10.0, "guest's moment, μB": 0.0, "relaxation volume, Å³": -6.0, "atoms around the guest (x y z from it, Å)": "Ru 1.48 -1.47 1.15; Ru 1.48 1.47 1.15; Ru -1.56 -1.52 1.18; Ru -1.56 1.52 1.18; Al 1.61 1.45 -1.62; Al 1.61 -1.45 -1.62; Al -0.05 0.00 2.76; Al -1.58 -1.54 -1.67; Al -1.58 1.54 -1.67; Ru -0.01 0.00 -2.87; Al -0.01 -3.06 -0.10; Al -0.01 3.06 -0.10; Al -3.13 0.00 -0.08"}, "the highest saddle, in r²SCAN": {"on a hop in which": "the guest moves 2.43 Å", "guest's nearest atoms' distances, Å": {"Ru": [2.39, 2.39, 3.08, 3.08, 3.08, 3.08], "Al": [2.6, 2.6, 2.6, 2.6]}, "guest's Bader charge, e": 0.88, "guest's Bader volume, Å³": 12.0, "guest's moment, μB": 0.94, "relaxation volume, Å³": -7.1, "atoms around the guest (x y z from it, Å)": "Ru -0.77 0.77 2.13; Ru 0.77 -0.77 -2.13; Al -2.36 -0.76 0.77; Al -0.76 -2.36 -0.77; Al 0.77 2.37 0.77; Al 2.37 0.76 -0.77; Ru -2.23 -0.74 -1.98; Ru -0.74 -2.24 1.98; Ru 0.75 2.24 -1.98; Ru 2.24 0.75 1.98; Al -2.22 2.23 0.73; Al 2.23 -2.23 -0.73"}, "path": {"about": "Energies here are r²SCAN's with the quicker settings, over form A, which is the lowest with the final ones. These hops can be repeated without end, and each round advances the guest by 1.54 Å along [0 1 0] on average.", "forms": {"A": {"energy, eV": 0.0, "form": "The guest is on a site of Al, 0.08 Å from its centre. Empty site: Al (3.0 Å from the guest)."}, "B": {"energy, eV": 0.12, "form": "The guest is on a site of Al, 0.15 Å from its centre. Empty site: Al (2.6 Å from the guest)."}}, "hops": [{"from": "A", "to": "B", "in which": "an atom of Al moves 2.42 Å", "top, eV": 0.94}, {"from": "B", "to": "B", "in which": "the guest moves 2.43 Å", "top, eV": 1.2}, {"from": "B", "to": "A", "in which": "an atom of Al moves 2.42 Å", "top, eV": 0.94}]}, "run_times": ["r²SCAN relaxation of the perfect supercell, in our DFT code (125 atoms): 48 s on 16 vCPUs (AMD EPYC).", "r²SCAN single points at the full cutoff, on the fine mesh with a search for lower electronic states, and on the coarse mesh, in our DFT code, 8 runs (124 to 125 atoms): 24 to 59 s each on one H100.", "single points in PBEsol, RPBE, optB86b-vdW, in our DFT code, 4 runs (124 to 125 atoms): 10 to 46 s each on one H100.", "relaxations of a reference crystal or molecule in each functional, in our DFT code, 8 runs (1 to 5 atoms): 5 to 53 s each on 8 vCPUs (AMD EPYC).", "a search for forms and paths with the learned potential PET-MAD-S 1.6, which only proposes structures (124 atoms): 1,193 s on 8 vCPUs (AMD EPYC).", "a stretch of the search for the lowest path, which is many r²SCAN relaxations and elastic bands, in our DFT code (124 atoms): 251 s on one H100.", "a search for single sites' forms with the learned potential PET-MAD-S 1.6, which only proposes structures, 2 runs (124 to 125 atoms): 137 to 643 s each on 4 vCPUs (AMD EPYC).", "r²SCAN relaxations of one site, in our DFT code, 2 runs (124 to 125 atoms): 258 to 293 s each on 8 vCPUs (AMD EPYC, AMD EPYC 9755)."]}